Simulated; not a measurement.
{"formula": "GeS", "space_group": "P4/m", "property": "electric field gradients and quadrupole couplings", "method": {"name": "r²SCAN+rVV10", "program": "dft", "known_error": "In our tests on 74 crystals, 83 quadrupole couplings of various elements lay typically 10% from the measured ones, and within 25% four times in five, though small ones can be far off."}, "notes": ["The gradients are for atoms at rest. Vzz is the tensor's principal value of largest size. A coupling is the size of eQVzz/h, for the isotope's tabulated quadrupole moment Q (Stone, IAEA, INDC(NDS)-0833, 2021). A site's number counts its element's sites in the structure's order.", "The remaining notes are on the crystal's structure and ground state.", "The gap in r²SCAN+rVV10 is typically 20 to 30% too narrow, by our tests."], "caution": "Some of these results are doubtful; see the notes after them.", "values": {"sites": {"Ge1": {"Vzz_1e21_V_per_m2": -9.38, "asymmetry": 0.44, "isotope": "73Ge", "quadrupole_coupling_size_MHz": 44.5, "highest_NQR_line_MHz": 7.29}, "Ge2": {"Vzz_1e21_V_per_m2": -10.5, "asymmetry": 0.83, "isotope": "73Ge", "quadrupole_coupling_size_MHz": 49.8, "highest_NQR_line_MHz": 7.81}, "S1": {"Vzz_1e21_V_per_m2": -6.39, "asymmetry": 0.03, "Vzz_axis": "at right angles to c", "isotope": "33S", "quadrupole_coupling_size_MHz": 10.7, "highest_NQR_line_MHz": 5.37}, "S2": {"Vzz_1e21_V_per_m2": -11.6, "asymmetry": 0.31, "Vzz_axis": "at right angles to c", "isotope": "33S", "quadrupole_coupling_size_MHz": 19.5, "highest_NQR_line_MHz": 9.91}}}, "structure": {"cell": {"a": 10.759, "c": 3.466}, "sites": [["Ge", "4j", 0.0785, 0.1887, 0], ["Ge", "4k", 0.2095, 0.5946, 0.5], ["S", "4j", 0.2827, 0.2963, 0], ["S", "4k", 0.0051, 0.3184, 0.5]], "relaxed_in": "r²SCAN+rVV10", "starting_structure": "a calculated one from the Alexandria database"}, "ground_state": {"method": "r²SCAN+rVV10", "program": "dft", "energy_above_hull_meV_per_atom": 105, "magnetic_order": "none"}, "notes_on_the_results": {"notes": ["By Löwdin's projections, S1's p orbital along the axis of Vzz holds 1.64 electrons, and the two across it 1.40 each on average; S2's p orbital along the axis of Vzz holds 1.72 electrons, and the two across it 1.37 each on average. These counts move charge from anions to cations, so they compare only between sites with like neighbours, and to about 0.03 electron. In our tests such counts followed large changes of a gradient, but not always those of about 10%.", "Where the asymmetry is near 1, Vzz's sign and axis say little.", "The remaining notes are on the crystal's structure and ground state.", "Another structure of this formula, a measured one (COD 2107064) in space group Pnma, whose strongest bonds, judged by their lengths, form layers, lies 85 meV per atom below the crystal."]}, "run_times": {"this_property": ["r²SCAN+rVV10 single point with electric field gradients (16 atoms, 108 k-points): 10 s on 16 vCPUs (AMD EPYC).", "r²SCAN+rVV10 single point (16 atoms, 108 k-points): 8 s on 16 vCPUs (AMD EPYC).", "Together these used 4.8 vCPU-minutes."]}}